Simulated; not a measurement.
{"formula": "TlPbNpBr6", "space_group": "Cc", "property": "band gap", "method": {"name": "HSE06, without phonons or spin–orbit coupling", "program": "dft", "known_error": "We have no test on such magnets, and in our tests on four magnetic dioxides of actinides HSE06 missed the measured gap by 0.3 eV on average."}, "notes": ["HSE06's band edges were sought on its k-mesh, at points where the ground state's bands lie at or near their edges, and where its own levels pointed to a narrower gap. So a place that symmetry doesn't fix is usually taken from those bands, and is only rough.", "Spin–orbit coupling, which is left out, splits a partly filled f shell, and may change this gap markedly.", "Coordinates of k are in the reciprocal axes of the conventional cell.", "The remaining notes are on the crystal's structure and ground state.", "A partly filled 5f shell has several states in r²SCAN, and a calculation can end in one that is up to 0.1 eV per atom above the lowest, with another gap and another ranking of the magnetic orders. An order of the 5f electrons can distort a crystal far more here than it really does: in our tests it strained a cubic one by 3.5%.", "The ground state's moments on neptunium are the spins alone, without the orbital moments that spin–orbit coupling brings. The real moments on neptunium, and their order, may be quite different, or they may vanish.", "r²SCAN puts the filled 5f levels of neptunium too high and the empty ones too low, so the real gap may be much wider than r²SCAN's, as it was by 1.5 to 2 eV in our tests of three dioxides.", "r²SCAN+rVV10 can choose the wrong magnetic order, or give one to a crystal that really has none."], "caution": "The crystal's structure or ground state is in some doubt; see the notes after the results.", "values": {"band_gap_eV": 3.22, "gap_type": "indirect, but nearly direct", "valence_top_at": "near k = (0, 0.67, 0.5)", "conduction_bottom_at": "Γ", "least_direct_gap_eV": 3.23, "least_direct_gap_at": "Γ", "band_gap_with_spin_orbit_eV": null}, "structure": {"cell": {"a": 7.672, "b": 13.401, "c": 11.712, "beta": 90.13}, "sites": [["Tl", "4a", 0, 0.0004, 0], ["Pb", "4a", 0.0024, 0.3325, 0.1531], ["Np", "4a", 0.002, 0.3342, 0.6415], ["Br", "4a", 0.1231, 0.1492, 0.7415], ["Br", "4a", 0.1637, 0.1328, 0.2424], ["Br", "4a", 0.2171, 0.4877, 0.7435], ["Br", "4a", 0.2916, 0.288, 0.4882], ["Br", "4a", 0.2931, 0.2901, 0.989], ["Br", "4a", 0.4224, 0.0018, 0.491]], "relaxed_in": "r²SCAN+rVV10", "starting_structure": "a calculated one from the Alexandria database"}, "ground_state": {"method": "r²SCAN+rVV10", "program": "dft", "energy_above_hull_meV_per_atom": 60, "band_gap_eV": 1.86, "band_gap_with_spin_orbit_eV": 1.3, "magnetic_order": "antiferromagnetic", "kind_of_order_is_decided_in_this_method": false}, "notes_on_the_results": {"notes": ["HSE06 with spin–orbit coupling isn't set up here for magnets. The change that the coupling makes in r²SCAN+rVV10 would leave a gap of 2.66 eV, but what it does to this partly filled shell there needn't hold in HSE06.", "The remaining notes are on the crystal's structure and ground state.", "The crystal's structure is within 0.1 Å of space group P31c.", "The crystal's relaxation began in space group P-31c with 18 atoms in the primitive cell, and didn't keep that symmetry.", "The magnetic order is undecided, since the orders that were compared may have ended in different structures or states.", "Against the structure on which the magnetic orders were first compared, the lowest one's relaxation strains the crystal by up to 12.5% and shifts atoms by up to 1.49 Å."]}, "run_times": {"this_property": ["HSE06 single point with band energies, 2 runs (18 atoms, 18 k-points, bands at 7 k-points, spin-polarised): 9.6 to 16 min each on 32 vCPUs (Intel Xeon).", "PBEsol+U single point, 2 runs (18 atoms, 4 k-points, spin-polarised): 32 s to 7.7 min each on 4 vCPUs (Intel Xeon).", "PBEsol+U search for the lowest filling of the orbitals (18 atoms, 4 k-points, spin-polarised, light settings): 5.0 min on 4 vCPUs (Intel Xeon).", "Together these used 15 vCPU-hours."]}}